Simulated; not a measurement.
{"formula": "MnPd3Pt3", "space_group": "R-3", "property": "orbital make-up of the electronic states", "method": {"name": "r²SCAN, with Löwdin's projections of the states", "program": "our DFT code", "known_error": "In our tests on 61 crystals, our DFT code and VASP agreed within 0.05 eV on a centre and 1 point on a share nine times in ten, but another choice of orbitals often changes a share by 10 to 60% of itself, and typically moves a centre by 0.1 eV, or by 0.3 for an early metal's d and 0.7 for a metal's p."}, "notes": ["Our DFT code projects the states on free atoms' orbitals, made orthogonal by Löwdin's method, and our own script averages over energy, so counts and shares are approximate.", "A shell's centre is the mean energy of the middle 80% of its filled states, over all its element's atoms, and its marks are the means around their 10% and 90% points. Its count includes its share of the bonds, so a formally empty shell has one too.", "Energies are from the Fermi level, and states are counted down to −12 eV. A shell may have gaps between its marks, so its centre is a mean and needn't be a level. Weight in a distant band can pull a mark far out, and the centre too.", "Densities of states are of both spins, and are converged to about 5%, except beside narrow peaks and in dips. Those at the Fermi level are averaged over about 0.1 eV, so beside a steep edge they take in its tail.", "The rest of the states lies in shells that aren't named, such as most elements' outer s, or in no orbital, as between the atoms. Most metals' empty p shells aren't projected on, so their neighbours' counts and shares take in part of that weight.", "These states are calculated without spin–orbit coupling, which would split Pt 5d.", "The remaining notes are on the crystal's structure and ground state.", "r²SCAN can give a metal moments that are too large, or that the real one lacks, and can choose the wrong order."], "structure": {"cell": {"a": 7.326, "c": 13.553}, "sites": [["Mn", "6c", 0, 0, 0.2478], ["Pd", "18f", 0.0487, 0.2388, 0.4167], ["Pt", "18f", 0.0508, 0.2413, 0.9169]], "relaxed_in": "r²SCAN", "starting_structure": "a calculated one from the Alexandria database"}, "values": {"filled_shells": {"Mn 3d": {"electrons_per_atom": 5.4, "centre_eV": -2.88, "lower_mark_eV": -4.9, "upper_mark_eV": -1.0}, "Pd 4d": {"electrons_per_atom": 9.3, "centre_eV": -2.69, "lower_mark_eV": -5.0, "upper_mark_eV": -0.6}, "Pt 5d": {"electrons_per_atom": 9.0, "centre_eV": -3.16, "lower_mark_eV": -5.5, "upper_mark_eV": -0.6}}, "states_at_the_fermi_level_per_eV_per_atom": 1.16, "mean_states_per_eV_per_atom_in_ranges_from_the_fermi_level": {"−1.5 to 0 eV": 1.45, "−0.3 to 0 eV": 1.52, "0 to 0.3 eV": 0.76, "0 to 1.5 eV": 0.44}, "shares_at_the_fermi_level_percent": {"Pt 5d": 47, "Pd 4d": 44, "Mn 3d": 3, "the rest": 6}, "states_at_the_fermi_level_per_eV_per_atom_of_its_element": {"Mn 3d": 0.26, "Pd 4d": 1.19, "Pt 5d": 1.27}}, "ground_state": {"method": "r²SCAN", "program": "our DFT code", "energy_above_hull_meV_per_atom": 35, "magnetic_order": "antiferromagnetic"}, "notes_on_the_results": {"notes": ["Within 1.5 eV of the Fermi level the density of states, per eV and atom and averaged over about 0.1 eV, is highest (1.70) at the lower end of that range. Within 1.5 eV of the Fermi level it is lowest (0.32) at +0.70 eV."]}, "run_times": {"this_property": ["Our DFT code, r²SCAN single point with density of states (28 atoms, 120 k-points, 693-point k-mesh for the density of states, spin-polarised): 10 min on 16 vCPUs (Intel Xeon)."]}}